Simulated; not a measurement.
{"formula": "LiPu2N3", "space_group": "Immm", "property": "electric field gradients and quadrupole couplings", "method": {"name": "r²SCAN", "program": "dft", "known_error": "In our tests on 74 crystals, none a known magnet or with a U, 83 quadrupole couplings lay typically 10% from the measured ones, but small ones can be far off, and in four salts with nearly degenerate d orbitals Fe's Mössbauer splittings were mostly 1.6 to 3 times too large."}, "notes": ["The gradients are for atoms at rest. Vzz is the tensor's principal value of largest size. A coupling is the size of eQVzz/h, for the isotope's tabulated quadrupole moment Q (Stone, IAEA, INDC(NDS)-0833, 2021). A site's number counts its element's sites in the structure's order.", "Spin–orbit coupling is left out, which can move the gradients at and beside Pu. In our tests it moved some heavy elements' by next to nothing, and Bi's in Bi₂Se₃ by over half.", "The gradients are those of the magnetic state, whose order, uneven filling of the orbitals or slight distortion can give a site a gradient or an asymmetry that the structure's symmetry forbids. Where it makes a site's atoms differ, the largest is given. An NQR line leaves out the hyperfine field of that order, which would split it.", "The remaining notes are on the crystal's structure and ground state.", "A partly filled 5f shell has several states in r²SCAN, and a calculation can end in one that is up to 0.1 eV per atom above the lowest, with another gap and another ranking of the magnetic orders.", "r²SCAN puts the filled 5f levels of plutonium too high and the empty ones too low, so the real gap may be much wider than r²SCAN's. Spin–orbit coupling, which is left out, splits the 5f bands of plutonium, and may change the band gap markedly.", "r²SCAN can choose the wrong magnetic order, or give one to a crystal that really has none."], "caution": "Some of these results are doubtful; see the notes after them.", "values": {"sites": {"Li": {"Vzz_1e21_V_per_m2": -0.32, "asymmetry": 0.29, "isotope": "7Li", "quadrupole_coupling_size_MHz": 0.314, "highest_NQR_line_MHz": 0.159}, "Pu": {"Vzz_1e21_V_per_m2": null}, "N1": {"Vzz_1e21_V_per_m2": 2.47, "asymmetry": 0.31, "Vzz_axis": "along b (towards a neighbouring Li)", "isotope": "14N", "quadrupole_coupling_size_MHz": 1.22, "highest_NQR_line_MHz": 1.01}, "N2": {"Vzz_1e21_V_per_m2": -1.55, "asymmetry": 0.73, "Vzz_axis": "towards a neighbouring Pu", "isotope": "14N", "quadrupole_coupling_size_MHz": 0.766, "highest_NQR_line_MHz": 0.714}}}, "structure": {"cell": {"a": 3.548, "b": 4.441, "c": 10.828}, "sites": [["Li", "2a", 0, 0, 0], ["Pu", "4i", 0, 0, 0.3441], ["N", "2d", 0.5, 0, 0.5], ["N", "4j", 0.5, 0, 0.2044]], "relaxed_in": "r²SCAN", "starting_structure": "a calculated one from the Alexandria database"}, "ground_state": {"method": "r²SCAN", "program": "dft", "energy_above_hull_meV_per_atom": null, "magnetic_order": "ferromagnetic"}, "notes_on_the_results": {"notes": ["In 10²¹ V/m², Vzz comes out as −23.4 (asymmetry 0.82) at Pu. That isn't given as a value, since the f shell may be partly filled, and this calculation can't be relied on for which of its orbitals are filled.", "By Löwdin's projections, N1's p orbital along the axis of Vzz holds 1.38 electrons, and the two across it 1.38 each on average; N2's p orbital along the axis of Vzz holds 1.33 electrons, and the two across it 1.31 each on average. These counts move charge from anions to cations, so they compare only between sites with like neighbours, and to about 0.03 electron. In our tests an imbalance of under 0.2 electron followed the gradient poorly.", "Where the asymmetry is near 1, Vzz's sign and axis say little.", "The remaining notes are on the crystal's structure and ground state.", "The ground state's moments on plutonium are the spins alone, without the orbital moments that spin–orbit coupling brings. The real moments on plutonium, and their order, may be quite different, or they may vanish.", "An order of the f orbitals shifts atoms by up to 0.01 Å, which is averaged out in the structure that is given.", "The f electrons can settle in several states here, and a plain start needn't reach the lowest. So after a first relaxation and search of the magnetic orders, the DFT code searched for it, on coarse settings and with no symmetry imposed. The r²SCAN structure and order were then found again, starting from that search's orbitals, which may have less symmetry than the structure that is given. A lower state may still exist, as in a larger cell. The crystal isn't compared with competing phases, since their orbitals weren't searched in that way. The ground state wasn't run with spin–orbit coupling, since such a run can't be started from chosen orbitals here."]}, "run_times": {"this_property": ["r²SCAN single point with electric field gradients (6 atoms, 480 k-points, spin-polarised): 2.6 min on 4 vCPUs (Intel Xeon).", "r²SCAN single point (6 atoms, 480 k-points, spin-polarised): 2.6 min on 4 vCPUs (Intel Xeon).", "Together these used 21 vCPU-minutes."]}}